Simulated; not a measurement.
{"formula": "Pt7Ag3", "space_group": "Amm2", "property": "optical response and colour of a metal", "method": {"name": "r²SCAN", "program": "dft", "known_error": "In our tests on 21 metals, its reflectance near 633 nm missed the measured one by 4 percentage points in the median, but by 19 to 28 in copper, TiN and AuAl₂, and in an earlier test by 38 in VN."}, "notes": ["The spectrum is that of independent particles, without local fields or spin–orbit coupling. The free electrons' damping isn't calculated, but taken as 0.1 eV. The transitions between bands are smeared by 0.1 eV, and their lifetimes, which would smooth peaks and dips, are left out.", "A reflectance is a flat surface's at normal incidence, and the colour is that of its mirror reflection in daylight. They and ε are means over polarisations. The film is free-standing and has that mean ε, and the sunlight is AM1.5G. The sphere is far smaller than the wavelength, and a value for a range is a mean over photon energy.", "r²SCAN puts the filled d bands of Ag too high, so any transitions from them begin too low, in a true metal by some tenths of an eV.", "The lowest plasmon is taken as the first energy at which ε₁ rises through zero with an ε₂ under 2, or under 5 if that zero is sharp."], "structure": {"cell": {"a": 4.01, "b": 3.976, "c": 19.75}, "sites": [["Pt", "2a", 0, 0, 0], ["Pt", "2a", 0, 0, 0.1967], ["Pt", "2a", 0, 0, 0.399], ["Pt", "2a", 0, 0, 0.5974], ["Pt", "2b", 0.5, 0, 0.101], ["Pt", "2b", 0.5, 0, 0.2955], ["Pt", "2b", 0.5, 0, 0.6979], ["Ag", "2a", 0, 0, 0.7989], ["Ag", "2b", 0.5, 0, 0.498], ["Ag", "2b", 0.5, 0, 0.8977]], "relaxed_in": "r²SCAN", "starting_structure": "a calculated one from the Alexandria database"}, "values": {"unscreened_plasma_energy_of_free_electrons_eV": 3.96, "least_unscreened_plasma_energy_over_polarisations_eV": 2.96, "polarisation_of_plasmon_and_onset": "along a", "lowest_plasmon_eV": null, "interband_onset_eV": null, "reflectance_percent": {"450 nm": 64, "550 nm": 70, "633 nm": 72, "650 nm": 73}, "permittivity_at_633_nm": {"ε1": -17, "ε2": 23}, "interband_ε2": {"0.5 eV": 140, "0.75 eV": 91, "1 eV": 68, "1.25 eV": 48, "1.5 eV": 36, "2 eV": 22, "3 eV": 11, "5 eV": 4.7}, "plasmonic_quality_−ε1/ε2_at_633_nm": 0.75, "colour_CIELAB": {"L*": 87, "a*": 0, "b*": 5, "C*": 5}, "sunlight_absorbed_by_an_opaque_piece_percent": 26, "daylight_through_a_10_nm_film_percent": 20, "width_of_hyperbolic_range_eV": 0.0, "absorption_of_a_small_sphere_in_water_um2_per_um3": {"400 to 700 nm": 14, "700 to 1350 nm": 2.6}, "mean_interband_ε2_from_800_to_2500_nm": 71}, "ground_state": {"method": "r²SCAN", "program": "dft", "energy_above_hull_meV_per_atom": 73, "magnetic_order": "none", "kind_of_order_is_decided_in_this_method": false}, "notes_on_the_results": {"notes": ["The free electrons' plasma energy is 3.96 eV (4.5 along a, 4.2 along b and 3.0 along c). The plasmon is given for light polarised along a, where the crystal conducts best. That polarisation's ε₁ first rises through zero at 6.01 eV, but with an ε₂ of 3.9 that is too damped to count as a plasmon. With such a loss a zero counts only if its width is under a fifth of its energy, and this one's width is 3.81 eV. That polarisation has no plasmon up to 24 eV.", "For light polarised along a, the ε₂ of the transitions between bands is already over 1 at 0.3 eV, the lowest energy that is looked at, so no onset is given.", "The absorption of a small sphere of it in water has no strong, clear peak between 0.5 and 5 eV, but rises to 105 μm² per μm³ by 5 eV. The sphere's plasmon needs ε₁ near −3.5 and a small ε₂.", "From 5.98 eV to 6.04 eV, ε₁ is negative for one polarisation and positive for another. But to count as hyperbolic it has to be larger in size than ε₂ in both, and no such range is 0.05 eV wide. Within that stretch it comes nearest at 6.01 eV, where ε is 0.00 + 3.9i along a, 0.07 + 3.9i along b and −0.08 + 3.4i along c."]}, "run_times": {"this_property": ["r²SCAN single point with independent-particle optics (10 atoms, 432 k-points, 177 bands, k·p interpolation between the k-points): 4.4 min on 4 vCPUs (Intel Xeon)."]}}